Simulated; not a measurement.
{"formula": "CaPt3Si2", "space_group": "C2/m", "property": "band gap", "method": {"name": "HSE06, without phonons or spin–orbit coupling", "program": "dft", "known_error": "In our tests HSE06 closed several narrow gaps, of up to 0.3 eV, and an optical one of 0.75 eV. A zero can also be false where the real crystal has a lower symmetry."}, "caution": "The crystal's structure or ground state is in some doubt; see the notes after the results.", "structure": {"cell": {"a": 16.087, "b": 3.965, "c": 9.886, "beta": 106.65}, "sites": [["Ca", "2a", 0, 0, 0], ["Ca", "4i", 0.157, 0, 0.698], ["Pt", "2d", 0, 0.5, 0.5], ["Pt", "4i", 0.0373, 0, 0.3232], ["Pt", "4i", 0.2216, 0, 0.3938], ["Pt", "4i", 0.3259, 0, 0.0475], ["Pt", "4i", 0.3757, 0, 0.7999], ["Si", "4i", 0.1987, 0, 0.1308], ["Si", "4i", 0.3623, 0, 0.5507], ["Si", "4i", 0.4624, 0, 0.2226]], "relaxed_in": "r²SCAN", "starting_structure": "a guess, made by putting other elements into another crystal's structure, and relaxing or resizing it with learned potentials"}, "values": {"band_gap_eV": 0.0, "band_gap_with_spin_orbit_eV": null}, "ground_state": {"method": "r²SCAN", "program": "dft", "energy_above_hull_meV_per_atom": 1, "band_gap_eV": 0.0, "band_gap_with_spin_orbit_eV": 0.0, "magnetic_order": "none"}, "notes_on_the_results": {"notes": ["HSE06 with spin–orbit coupling wasn't run, since so plain a metal would have no gap with it either.", "The remaining notes are on the crystal's structure and ground state.", "Learned potentials relaxed some other structures of this formula and put them higher, and DFT didn't calculate them, so one may still be lower."]}, "run_times": {"this_property": ["HSE06 single point with band energies (18 atoms, 60 k-points, bands at 9 k-points): 81 s on 16 vCPUs (AMD EPYC)."]}}